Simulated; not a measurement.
{"material": "amorphous SiO₂/largely crystalline HfO₂ with an oxide layer of 75% La and 25% Al", "family": "dipole layers between amorphous silica and largely crystalline hafnia", "design": {"dopant": "La", "codopant": "Al", "share": 25}, "added_cations_1e14_per_cm2": {"Al": 1.81, "La": 5.44}, "method": "Learned potentials made this structure. NEP89 quenched the two films, and PET-MAD relaxed them, and then, with every mass set to 25 u, melted the middle of the stack at 5000 K, held it at 3200 K for 4.5 ps, cooled it to 1400 K in 9 ps and then to 100 K, and relaxed it. r²SCAN at 500 eV (PAW, Γ point, dipole correction) then relaxed it for up to 12 steps, towards 0.12 eV/Å. Atoms tagged 0 stayed where the potentials put them, and those tagged 2 moved as one body. The undoped stacks' and crystalline oxides' values were calculated beforehand in the DFT code, with the same PAW files. A threshold shift is the vacuum step of a blank, which is the same stack with a layer of HfO₂, less this stack's.", "check_against_measurements": "This method missed its check: for six elements, differences between mean shifts were 0.32 V off, where 0.25 was allowed and predicting no change gives 0.44. That supports a large change's direction, and not its size. The other quantities are unchecked. Measured with Al alone, in other stacks: +40 mV for each 10¹⁴/cm² (Suarez-Segovia et al., IEEE Electron Device Letters), and +0.12 V for 0.56 nm of its oxide (Zheng et al., IEEE Transactions on Electron Devices, 2022).", "limits": "There is no silicon channel, gate metal or fixed charge, and the layer was put at the interface by hand. The potentials have no explicit long-range electrostatics. PET-MAD's energies favour large dipoles more than r²SCAN's do, so it probably exaggerates differences between layers. The slab's free faces can set its gap. The melt's height is fixed by an assumed volume for each oxide, which the added thickness mostly repeats.", "note": "This is one small glass. Its step scatters from glass to glass by 0.6 to 1.2 V, depending on the layer, so only the mean of many is a prediction. A state's shares are as the DFT code divides it among the atoms, and another division would give other shares.", "zero_of_the_shifts": "The blank only adds HfO₂ to HfO₂, which should shift nothing, yet its vacuum step lies 0.26 ± 0.05 V from that of the stack with no layer, for an unknown cause. So the zero of these shifts is unsure by about that much, and those from the blank were mostly more negative than the measured ones.", "threshold_shift_of_all_cells_V": {"mean": -0.486, "standard_error": 0.073, "cells": 128, "mean_from_the_stack_with_no_layer": -0.221}, "r2SCAN": {"vacuum_step_hafnia_less_silica_eV": -1.575, "slab_gap_eV": 3.711, "highest_filled_state_shares": {"O": 0.94, "Si": 0.03, "Hf": 0.0, "La": 0.02, "Al": 0.0}, "lowest_empty_state_shares": {"O": 0.38, "Si": 0.0, "Hf": 0.6, "La": 0.02, "Al": 0.0}, "threshold_shift_V": 0.286, "largest_force_left_eV_per_angstrom": 0.108, "dopants": {"Al": {"effective_coordination_number": 3.97, "oxygen_bond_angstrom": 1.751, "share_of_its_oxygens_on_Si": 0.5, "share_of_its_oxygens_on_Hf": 0.38}, "La": {"effective_coordination_number": 5.08, "oxygen_bond_angstrom": 2.426, "share_of_its_oxygens_on_Si": 0.17, "share_of_its_oxygens_on_Hf": 0.75}}, "Si_O_Si_bridges": 44, "oxygens_on_one_Si": 8, "O_O_bonds": 0}, "structure_from_the_learned_potentials": {"cell_angstrom": [10.5, 10.5, 29.0], "elements": "O O O Si O Si Si Si Si O O O Si O O Si O O Si O Si O O Si O Si O Si O Si O O O O O Si O O Si O Si O O O O O O Si O O O O O O O Si O Si Si Si Si O Si O O O O O Si O O O O Hf O Hf Hf O O O O O O O O O Hf Hf O O O Hf O Hf O O O O Hf O Hf O O O Hf O Hf Hf O O O O Hf Hf Hf O Hf Hf O Hf O O O Hf Hf Hf O O O Hf O Hf O O O O O O O O Hf O O O La La La O O O Al La O O La O O O O La O O O Al", "tags": "10100111100101111100001100001000111111010101001000010001111010110101010022122122122221112121112222212211211121221221111211112212122111212111122211111111111111111111", "positions_angstrom": [[2.665, 5.28, 10.252], [8.64, 5.703, 7.435], [2.011, 9.764, 9.104], [5.654, 4.928, 6.625], [6.681, 10.021, 8.735], [5.369, 0.428, 8.598], [0.234, 6.54, 13.232], [2.788, 5.26, 11.889], [1.587, 4.827, 9.147], [6.353, 4.644, 8.072], [8.553, 8.902, 7.317], [8.855, 2.986, 13.67], [1.719, 0.686, 8.416], [5.108, 1.619, 12.484], [9.96, 7.076, 11.894], [8.687, 0.826, 10.79], [1.396, 1.655, 9.674], [9.236, 0.645, 12.316], [2.967, 1.622, 5.847], [2.766, 3.223, 5.536], [8.082, 9.222, 8.814], [2.188, 3.916, 7.905], [8.121, 7.902, 9.869], [9.923, 1.877, 13.165], [8.873, 7.211, 5.288], [7.969, 4.474, 8.282], [9.904, 9.843, 5.276], [2.728, 4.519, 6.49], [7.114, 1.057, 11.076], [0.227, 0.651, 5.817], [0.451, 7.987, 6.658], [4.494, 1.259, 5.354], [6.135, 3.623, 11.111], [9.046, 10.221, 9.684], [8.065, 4.705, 9.85], [3.238, 8.754, 8.808], [9.326, 2.177, 10.218], [5.585, 6.125, 10.361], [8.563, 2.838, 5.894], [9.827, 5.634, 14.234], [8.208, 5.837, 5.864], [4.926, 1.315, 9.901], [2.876, 1.287, 7.441], [1.66, 6.594, 18.276], [8.455, 3.114, 7.508], [5.592, 3.574, 5.76], [3.334, 3.85, 12.347], [9.53, 8.482, 6.104], [0.432, 0.506, 7.433], [6.58, 5.996, 5.817], [1.726, 0.815, 5.155], [1.407, 5.557, 12.67], [4.114, 5.325, 6.751], [0.811, 6.047, 8.444], [7.326, 1.817, 5.479], [8.413, 7.475, 11.489], [5.434, 8.457, 11.949], [0.363, 2.572, 10.509], [4.716, 7.279, 11.171], [1.43, 6.865, 7.192], [5.796, 2.027, 11.084], [1.761, 5.754, 6.041], [6.789, 5.122, 10.806], [0.45, 4.06, 9.964], [8.563, 4.352, 5.208], [3.739, 8.009, 10.112], [5.712, 1.647, 7.592], [4.342, 9.756, 8.162], [5.797, 2.002, 6.022], [8.054, 8.681, 12.463], [2.737, 7.598, 7.822], [9.898, 2.016, 5.513], [8.126, 3.013, 22.032], [9.6, 10.012, 23.416], [2.325, 5.544, 16.113], [9.601, 3.012, 23.416], [1.762, 8.262, 22.313], [4.46, 1.282, 19.538], [0.396, 4.76, 23.784], [2.875, 6.512, 22.029], [9.293, 2.5, 18.573], [5.596, 6.514, 21.835], [8.454, 1.264, 23.845], [3.203, 4.762, 23.843], [8.124, 6.516, 22.033], [1.724, 3.374, 18.126], [5.606, 2.912, 19.737], [1.164, 7.201, 16.252], [0.395, 8.263, 23.787], [7.312, 6.214, 18.146], [5.595, 10.013, 21.835], [5.689, 9.872, 16.505], [4.378, 4.6, 19.735], [0.32, 6.527, 19.698], [0.349, 3.012, 21.828], [5.644, 1.262, 23.792], [2.878, 3.013, 22.028], [8.455, 8.265, 23.845], [4.349, 3.011, 23.419], [1.034, 1.145, 20.012], [7.013, 1.264, 22.32], [3.202, 1.263, 23.842], [2.116, 8.881, 16.523], [4.729, 9.357, 14.846], [7.014, 4.764, 22.319], [4.658, 9.438, 18.239], [5.808, 6.248, 19.607], [10.324, 9.708, 19.867], [0.346, 10.011, 21.829], [6.914, 4.637, 20.19], [0.347, 6.513, 21.83], [8.456, 4.765, 23.844], [8.22, 8.073, 17.848], [7.011, 8.264, 22.322], [1.765, 4.761, 22.313], [3.031, 1.928, 14.349], [3.001, 5.022, 18.24], [5.508, 2.573, 16.21], [9.266, 7.982, 19.735], [4.346, 10.012, 23.419], [6.499, 8.173, 20.12], [6.648, 3.054, 17.916], [1.558, 4.848, 20.224], [8.328, 4.261, 17.806], [1.763, 1.263, 22.312], [9.6, 6.513, 23.416], [7.253, 9.955, 18.137], [5.644, 4.762, 23.789], [4.174, 3.85, 17.008], [4.347, 6.511, 23.419], [5.599, 3.012, 21.834], [5.89, 10.128, 19.659], [0.911, 7.677, 14.224], [1.399, 1.113, 16.583], [3.202, 8.262, 23.841], [4.62, 6.433, 17.968], [0.395, 1.264, 23.784], [6.919, 1.32, 20.258], [1.337, 8.474, 20.124], [9.953, 9.872, 17.962], [0.4, 3.118, 19.586], [2.874, 10.013, 22.029], [8.124, 10.014, 22.032], [5.643, 8.262, 23.794], [2.344, 10.269, 14.715], [1.687, 3.25, 15.65], [9.335, 1.094, 16.599], [9.788, 7.235, 17.008], [0.123, 1.224, 14.45], [5.271, 3.593, 14.537], [8.854, 4.327, 14.813], [6.424, 9.948, 13.179], [9.647, 3.63, 16.284], [7.441, 4.73, 15.852], [5.591, 6.131, 15.915], [9.699, 4.95, 19.156], [3.835, 6.446, 12.27], [4.352, 1.008, 16.619], [6.852, 0.907, 15.715], [2.664, 0.273, 18.229], [0.56, 2.474, 12.124], [6.862, 8.126, 16.264], [7.561, 6.076, 11.891], [4.187, 2.816, 13.395]]}, "structure_after_r2SCAN": {"cell_angstrom": [10.5, 10.5, 29.0], "elements": "O O O Si O Si Si Si Si O O O Si O O Si O O Si O Si O O Si O Si O Si O Si O O O O O Si O O Si O Si O O O O O O Si O O O O O O O Si O Si Si Si Si O Si O O O O O Si O O O O Hf O Hf Hf O O O O O O O O O Hf Hf O O O Hf O Hf O O O O Hf O Hf O O O Hf O Hf Hf O O O O Hf Hf Hf O Hf Hf O Hf O O O Hf Hf Hf O O O Hf O Hf O O O O O O O O Hf O O O La La La O O O Al La O O La O O O O La O O O Al", "tags": "10100111100101111100001100001000111111010101001000010001111010110101010022122122122221112121112222212211211121221221111211112212122111212111122211111111111111111111", "positions_angstrom": [[2.799, 5.36, 10.163], [8.64, 5.703, 7.435], [2.006, 9.764, 9.104], [5.654, 4.928, 6.625], [6.681, 10.021, 8.735], [5.36, 0.419, 8.586], [0.304, 6.423, 13.152], [2.925, 5.285, 11.798], [1.65, 4.861, 9.15], [6.353, 4.644, 8.072], [8.553, 8.902, 7.317], [8.908, 2.799, 13.655], [1.719, 0.686, 8.416], [5.252, 1.656, 12.416], [10.025, 6.984, 11.828], [8.719, 0.926, 10.614], [1.471, 1.666, 9.674], [9.171, 0.603, 12.144], [2.967, 1.622, 5.847], [2.766, 3.223, 5.536], [8.082, 9.222, 8.814], [2.188, 3.916, 7.905], [8.169, 7.953, 9.913], [9.94, 1.691, 13.102], [8.873, 7.211, 5.288], [7.969, 4.474, 8.282], [9.904, 9.843, 5.276], [2.728, 4.519, 6.49], [7.157, 1.214, 10.816], [0.227, 0.651, 5.817], [0.451, 7.987, 6.658], [4.494, 1.259, 5.354], [6.095, 3.69, 10.993], [9.072, 10.286, 9.557], [8.11, 4.711, 9.84], [3.232, 8.76, 8.797], [9.44, 2.257, 10.125], [5.655, 6.194, 10.225], [8.563, 2.838, 5.894], [9.9, 5.45, 14.084], [8.208, 5.837, 5.864], [4.867, 1.309, 9.874], [2.876, 1.287, 7.441], [1.95, 6.384, 18.116], [8.455, 3.114, 7.508], [5.592, 3.574, 5.76], [3.458, 3.852, 12.216], [9.53, 8.482, 6.104], [0.432, 0.506, 7.433], [6.58, 5.996, 5.817], [1.726, 0.815, 5.155], [1.536, 5.533, 12.573], [4.114, 5.325, 6.751], [0.811, 6.047, 8.444], [7.326, 1.817, 5.479], [8.473, 7.444, 11.51], [5.615, 8.513, 11.726], [0.465, 2.585, 10.53], [4.807, 7.327, 11.074], [1.43, 6.865, 7.192], [5.8, 2.091, 10.966], [1.761, 5.754, 6.041], [6.805, 5.161, 10.734], [0.616, 4.101, 10.1], [8.563, 4.352, 5.208], [3.722, 8.047, 10.121], [5.712, 1.647, 7.592], [4.342, 9.743, 8.135], [5.797, 2.002, 6.022], [8.184, 8.568, 12.593], [2.737, 7.598, 7.822], [9.898, 2.016, 5.513], [8.429, 2.836, 21.838], [9.903, 9.835, 23.222], [2.814, 5.432, 15.96], [9.905, 2.835, 23.223], [2.066, 8.085, 22.119], [4.748, 1.123, 19.416], [0.699, 4.583, 23.59], [3.179, 6.335, 21.835], [9.663, 2.312, 18.459], [5.9, 6.337, 21.641], [8.758, 1.086, 23.651], [3.506, 4.585, 23.649], [8.427, 6.338, 21.839], [2.118, 3.174, 17.958], [5.887, 2.753, 19.528], [1.503, 7.04, 16.156], [0.698, 8.086, 23.593], [7.637, 6.034, 18.034], [5.899, 9.835, 21.642], [5.953, 9.747, 16.305], [4.689, 4.479, 19.718], [0.571, 6.371, 19.502], [0.652, 2.834, 21.635], [5.947, 1.085, 23.598], [3.181, 2.835, 21.834], [8.758, 8.087, 23.651], [4.653, 2.834, 23.225], [1.403, 0.97, 19.846], [7.316, 1.086, 22.126], [3.505, 1.086, 23.648], [2.417, 8.725, 16.344], [4.941, 9.365, 14.661], [7.318, 4.586, 22.125], [4.952, 9.334, 18.037], [6.124, 6.096, 19.459], [10.655, 9.532, 19.666], [0.65, 9.834, 21.636], [7.246, 4.424, 19.967], [0.65, 6.336, 21.636], [8.759, 4.588, 23.65], [8.472, 7.883, 17.662], [7.314, 8.087, 22.128], [2.068, 4.584, 22.119], [3.027, 1.827, 14.109], [3.338, 4.858, 18.226], [5.918, 2.507, 16.053], [9.554, 7.844, 19.573], [4.65, 9.835, 23.226], [6.81, 8.025, 19.919], [7.087, 2.693, 17.8], [1.9, 4.689, 20.032], [8.582, 4.083, 17.769], [2.067, 1.086, 22.119], [9.903, 6.336, 23.222], [7.578, 9.84, 17.928], [5.947, 4.585, 23.595], [4.771, 3.788, 17.135], [4.65, 6.334, 23.225], [5.902, 2.834, 21.641], [6.199, 9.984, 19.461], [0.987, 7.515, 14.186], [1.645, 0.984, 16.35], [3.505, 8.085, 23.647], [4.845, 6.352, 17.943], [0.698, 1.086, 23.59], [7.214, 1.156, 20.078], [1.644, 8.282, 19.933], [10.283, 9.696, 17.766], [0.758, 2.939, 19.426], [3.178, 9.836, 21.835], [8.427, 9.836, 21.838], [5.946, 8.085, 23.6], [2.397, 10.148, 14.516], [1.81, 3.135, 15.533], [9.442, 0.916, 16.532], [10.108, 7.01, 16.956], [0.113, 0.903, 14.321], [5.231, 3.579, 14.494], [8.961, 4.164, 14.749], [6.588, 10.007, 13.018], [9.867, 3.548, 16.186], [7.503, 4.384, 15.776], [5.537, 5.873, 15.774], [10.018, 4.735, 19.065], [3.976, 6.472, 12.207], [4.711, 1.007, 16.487], [7.139, 0.767, 15.474], [2.988, 0.211, 18.019], [0.602, 2.345, 12.132], [7.038, 7.944, 16.168], [7.564, 6.068, 11.858], [4.228, 2.781, 13.297]]}, "run_times": ["melt and quench of 2 cells with the learned potential PET-MAD, 64 runs (164 atoms): 2,437 to 4,564 s each on 4 vCPUs (AMD EPYC, Intel Xeon).", "r²SCAN relaxation, 128 runs (164 atoms): 139 to 1,220 s each on 16 vCPUs (AMD EPYC, Intel Xeon).", "HSE06 single point, 4 runs (164 atoms): 522 to 1,167 s each on 16 vCPUs (AMD EPYC, Intel Xeon)."]}